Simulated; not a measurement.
{"material": "A free film of rhombohedral (R3) HfO2 with (111) faces, 4 layers of cations thick, at its crystal's own lattice, bare", "series": ["A free film of HfO2 with faces that come from the fluorite cube's {111}, 4 layers of cations thick, at its crystal's own lattice, bare. What changes is the phase and its face.", "A free film of rhombohedral (R3) HfO2 with (111) faces, at its crystal's own lattice, bare. What changes is the thickness."], "method": "Plane-wave PAW DFT in VASP 6.6.1, with static nuclei and a 600 eV cutoff, on a neutral periodic film of Hf16O32 with 14 Å of vacuum and a dipole correction. It was cut from the crystal's r²SCAN+rVV10 structure (indexed on a cell of 5.103, 5.103 and 5.103 Å at 88.7°, 88.7° and 88.7°), with a face of 7.132 × 7.132 Å at 60.0°. Energies are on a 1×2 k-mesh that is shifted off Γ. Levels are on a 2×2 one with Γ, which can miss a band's edge, and so are HSE06's energies, as differences from r²SCAN+rVV10's. One-shot HSE06 is HSE06's energy and levels on r²SCAN+rVV10's orbitals, without self-consistency. There is no vibrational energy, substrate or electrode. The learned potential PET-MAD, with an electrostatic term of ours, relaxed 632 arrangements of a face on 1 cut between the layers of cations, with the inside held, and then 43 whole films. With its steps, r²SCAN+rVV10 relaxed 6 structures, and this is the lowest. The others ended +0.06, +0.06, +0.06, +0.10 and +0.20 eV from it. One that only DFT keeps may have little or no barrier against leaving its phase. No larger cell was searched, and no other phase unless the film fell into it. Every atom was free, with no symmetry. The other functionals' values are single points on that structure and on its crystal's. By our own marks, a film keeps its phase if at most a twentieth of its middle layers' bonds break, as few are new, and as vectors they lie within 0.25 Å of the crystal's on average. A bond that moves by over 1.2 Å counts as broken.", "known_errors": ["r²SCAN+rVV10's bare surface energies, as means over Wulff shapes, against 17 measured on oxides, nearly all by calorimetry on powders: 28% off on average (our mark is 25%), and 7 are too large in size; the changes between them are 79% off (mark 50%), and 37 of 49 go the right way. This missed our marks. The measurements disagree too: monoclinic ZrO2 has 3.45 J/m² by its heat of solution (Radha et al., 2009), and 1.93 by that of adsorbing water (Drazin and Castro, 2015).", "r²SCAN+rVV10's shifts of the outer atoms, against 18 from diffraction on TiO2, Al2O3, MgO and ZnO: 64% off on average (our mark is 40%), and 12 are too large in size; 16 of 18 have the right sign. This missed our marks.", "The crystals' ionisation energies in HSE06, one-shot or self-consistent, against 9 from photoemission on oxides and GaN: 7% off on average (our mark is 10%), and 3 are too large in size; the changes between them are 71% off (mark 50%), and 24 of 27 go the right way. This missed our marks.", "A search with twice the effort, from another seed, found a lower form, by over 0.02 J/m², in 0 of 40 bare films that keep their phase. The largest gain was 0.00 J/m², or 0% of their mean surface energy.", "The records give the forms so found, but a film with no such start may have missed as much.", "In PBEsol, Quantum ESPRESSO's energies for each area differ from VASP's by 1.1% on average, in 82 of our bare films.", "On average over the 348 of our bare HfO2 films that had both, one-shot HSE06 differs from self-consistent HSE06 by 0.3% in the energy for each area, +0.05 eV (+0.6%) in the ionisation energy and +0.13 eV (+2.5%) in the gap.", "Another code, our DFT code, with its own PAW files, puts the polar, antipolar and tetragonal crystals' r²SCAN+rVV10 energies over the monoclinic's within 2.1 meV per cation of VASP's, and within 3.5%."], "doubts": ["Some of these results are doubtful; see the notes after them."], "thickness_at_the_crystal's_density_nm": 1.21, "r²SCAN+rVV10_phase": "Of the 81 bonds that its middle has as cut, it has broken 3, and it has made 3 new. As vectors they lie 0.38 Å from the crystal's. The coordination there is 6.7. So it has left its phase, as it was cut. Of the compound's crystals that we calculated, each turned and strained to fit, the nearest to its middle is polar orthorhombic (Pca2₁), with the atoms a root-mean-square 0.09 Å off, and the next is rhombohedral (R3), at 0.25 Å.", "energies": {"about": "The film's energy over that of its crystal, for the area of its two faces, so it's their mean.", "excess_energy_J_per_m2": {"r²SCAN+rVV10": 1.308, "r²SCAN": 1.064, "PBEsol": 1.002, "LDA": 1.211, "one-shot HSE06": 0.927, "HSE06": 0.924, "spread_as_percent_of_the_main_value": 29}, "the_compound's_usual_phase": "monoclinic (P2₁/c)", "the_film's_energy_over_that_phase's_crystal_meV_per_cation": {"r²SCAN+rVV10": 638.5, "r²SCAN": 569.3, "PBEsol": 536.8, "LDA": 599.1, "one-shot HSE06": 529.7, "HSE06": 528.3}, "its_own_crystal's_part_of_that_meV_per_cation": {"r²SCAN+rVV10": 189.1, "r²SCAN": 203.7, "PBEsol": 192.5, "LDA": 182.9, "one-shot HSE06": 211.0, "HSE06": 210.9}}, "r²SCAN+rVV10_stress": {"about": "The film's stress beyond its crystal's, as the mean of its two faces. It's positive where a face would shrink, and x is along the cell's first axis.", "excess_stress_N_per_m": {"xx": 2.66, "yy": -0.02, "xy": -0.03}}, "r²SCAN+rVV10_polarisation": {"the_crystal's_bound_charge_by_formal_charges": "1.14 e on each face of the cell (41 μC/cm²), positive on the top"}, "levels_eV": {"the_top's_vacuum_over_the_bottom's": {"r²SCAN+rVV10": -1.8, "r²SCAN": -1.81, "PBEsol": -1.64, "LDA": -1.63, "HSE06": -1.91}, "about_the_edges": "Against the vacuum beside each face. The film's own edges are its last filled and first empty levels, wherever in the film they lie.", "the_film's_own_edges": {"r²SCAN+rVV10": {"top": {"ionisation_energy": 5.49, "electron_affinity": 2.13}, "bottom": {"ionisation_energy": 7.29, "electron_affinity": 3.94}, "gap": 3.35}, "one-shot HSE06": {"top": {"ionisation_energy": 6.23, "electron_affinity": 1.71}, "bottom": {"ionisation_energy": 8.03, "electron_affinity": 3.51}, "gap": 4.52}, "HSE06": {"top": {"ionisation_energy": 6.08, "electron_affinity": 1.79}, "bottom": {"ionisation_energy": 7.99, "electron_affinity": 3.7}, "gap": 4.29}}}, "r²SCAN+rVV10_structure": {"about": "Coordinations are Hoppe's effective ones, with their weighted bond lengths. An anion's charge is Bader's, with its hydrogens'. A face's anions are those down to 1.2 Å under its outer layer of cations.", "space_group_within_0.05_A": "P1", "its_cut_leaves_two_like_faces": false, "the_crystal": {"coordination": 6.8, "bond_A": 2.134, "bader_charge_e": 2.67, "anions": ["4 O on 3 cations at 2.08 Å, -1.32 e", "4 O on 4 cations at 2.19 Å, -1.35 e"]}, "layers_of_cations_from_the_top": {"coordination": [5.8, 6.7, 6.7, 5.7], "bond_A": [2.107, 2.115, 2.117, 2.101], "bader_charge_e": [2.63, 2.66, 2.66, 2.64]}, "spacings_between_them_A": [2.971, 2.982, 2.97], "their_changes_from_the_crystal's_percent": [-1.4, -1.0, -1.5], "each_face's_anions_and_any_foreign_ones_inside": {"top": ["1 O on 2 cations at 2.01 Å, -1.29 e", "5 O on 3 cations at 2.15 Å, -1.34 e", "2 O on 4 cations at 2.16 Å, -1.34 e"], "bottom": ["2 O on 2 cations at 1.99 Å, -1.25 e", "4 O on 3 cations at 2.12 Å, -1.33 e", "2 O on 4 cations at 2.18 Å, -1.33 e"]}, "cell_A": [[7.132, 0.0, 0.0], [3.566, 6.176, 0.0], [0.0, 0.0, 25.1]], "fractional_positions": {"O": "0.3575 0.9331 0.7204; 0.8335 0.8425 0.7161; 0.8039 0.3416 0.7109; 0.3344 0.3368 0.6955; 0.0123 0.9833 0.6532; 0.9506 0.5209 0.6486; 0.4316 0.6262 0.6473; 0.5901 0.9505 0.6344; 0.6908 0.2519 0.6036; 0.1745 0.1629 0.6006; 0.1311 0.6604 0.5887; 0.6795 0.6361 0.5620; 0.3550 0.2982 0.5365; 0.2908 0.8429 0.5333; 0.7755 0.9460 0.5285; 0.9393 0.2559 0.5163; 0.0392 0.5656 0.4847; 0.5134 0.4791 0.4809; 0.4752 0.9774 0.4699; 0.0259 0.9509 0.4445; 0.7013 0.6142 0.4184; 0.6363 0.1563 0.4137; 0.1230 0.2552 0.4098; 0.2832 0.5690 0.3974; 0.3819 0.8780 0.3646; 0.8674 0.7937 0.3646; 0.8201 0.2945 0.3513; 0.3761 0.2604 0.3263; 0.0410 0.9477 0.2975; 0.9981 0.4735 0.2959; 0.4740 0.5578 0.2901; 0.6382 0.8894 0.2796", "Hf": "0.6319 0.7058 0.6857; 0.1255 0.1914 0.6813; 0.6737 0.1532 0.6791; 0.1291 0.6599 0.6714; 0.9826 0.0094 0.5662; 0.4618 0.5184 0.5627; 0.0054 0.4642 0.5591; 0.4853 0.9737 0.5561; 0.3302 0.3219 0.4489; 0.8065 0.8305 0.4446; 0.3528 0.7829 0.4389; 0.8261 0.2914 0.4364; 0.1447 0.1610 0.3288; 0.7088 0.0774 0.3240; 0.6732 0.6445 0.3235; 0.1936 0.6054 0.3193"}}, "notes_on_the_results": {"doubts": ["This film has left the phase that it was cut from, so its values are those of what it became, and its energy for each area isn't that phase's surface energy. "]}, "run_times": ["a crystal's r²SCAN+rVV10 relaxation in VASP, with steps from PET-MAD, 6 runs (12 atoms): 264 to 519 s each on 8 vCPUs (AMD EPYC).", "a search of the faces with the learned potential PET-MAD, 2 runs (48 atoms): 361 to 653 s each on 16 vCPUs (Intel Xeon).", "a film's r²SCAN+rVV10 relaxation in VASP, with steps from PET-MAD, 6 runs (48 atoms): 565 to 2,087 s each on 16 vCPUs (AMD EPYC, Intel Xeon).", "a film's single points in VASP, in r²SCAN+rVV10, r²SCAN, PBEsol and the LDA, with Bader's charges by critic2 (48 atoms): 837 s on 16 vCPUs (AMD EPYC).", "a film's one-shot HSE06 single point in VASP, after one in r²SCAN+rVV10 (48 atoms): 737 s on 16 vCPUs (AMD EPYC).", "a film's HSE06 single point in VASP, after one in r²SCAN+rVV10 (48 atoms): 4,396 s on 32 vCPUs (AMD EPYC).", "a crystal's single points in VASP, in r²SCAN+rVV10, r²SCAN, PBEsol and the LDA, with Bader's charges by critic2, 2 runs (12 atoms): 163 to 290 s each on 8 vCPUs (AMD EPYC).", "a crystal's one-shot HSE06 single point in VASP, after one in r²SCAN+rVV10, 3 runs (12 atoms): 122 to 170 s each on 8 vCPUs (AMD EPYC).", "a crystal's HSE06 single point in VASP, after one in r²SCAN+rVV10, 3 runs (12 atoms): 579 to 684 s each on 32 vCPUs (AMD EPYC, Intel Xeon).", "a crystal's r²SCAN+rVV10 relaxation in VASP, with steps from PET-MAD, 3 runs (12 to 24 atoms): 415 to 482 s each on 16 vCPUs (AMD EPYC).", "a crystal's single points in VASP, in r²SCAN+rVV10, r²SCAN, PBEsol and the LDA, with Bader's charges by critic2 (12 atoms): 176 s on 16 vCPUs (AMD EPYC)."]}